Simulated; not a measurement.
{"what": "The least recoil energy that knocks AlCl₂ off a surface, as in sputtering and in the ion step of plasma atomic layer etching", "surface": "bare Al(111), then modified (added Cl: 6 in the cell, or 7.3 per nm²)", "kick": "It's given to the group AlCl₂, led by its Al, along the outward normal. All its atoms get the same velocity, whereas a real collision usually hits one. Of a recoil of the Al alone, only 28% would be the motion of the group as a whole, so its threshold could be quite different.", "series": "Other records change the material, its ending, the modifier, its coverage, the kicked atoms or the angle.", "method": "Born–Oppenheimer molecular dynamics in plane-wave PAW DFT, with r²SCAN in VASP, a cutoff of 400 eV and no dipole correction. It has a shifted 2×2 mesh, Gaussian smearing of 0.2 eV, whose free energy it follows, and the PAW files Al and Cl.", "search": "The kicked atoms are given one common velocity, and the rest start still, at 0 K. Velocity Verlet moves them on VASP's forces, with no thermostat and a time step that keeps each move under about 0.1 Å. As bonds stretch, the electrons are solved again from spin-polarised starts, and a lower state is taken. A trial near the threshold then goes back to about where that state became the lower. The energy that it still gains is added to the outward motion of the kicked atoms and their ligands. A trial ends once the leading atom has turned back, or has come clear, with whatever it carries, by 2.5 Å more than the covalent radii's sum and at least 4 Å, or by 0.8 Å less once it's over the whole slab and pulled by under 0.2 eV/Å. One that does neither in 1.6 ps or 700 steps, or that nears the slab's next image, counts as not leaving. One that is clear counts as leaving if it has energy to spare. That is its kinetic energy along the normal, less the binding that remains and the numerical drift of the total energy, of which a hot molecule, or one with atoms that weren't kicked, is charged only its rise's share. The binding comes from the slab and the fragment calculated apart, each neutral and as it stands. Kicks are tried until one that takes it off and one that doesn't lie within 6%. That assumes that a stronger kick never does less, which can fail where the atom runs into others or can take them with it. Where that seemed likely, a weaker kick was tried too.", "limits": "This is one site and one direction, and counts only the first flight. What leaves is taken to be neutral, and the electrons stay in their lowest state that was found. Their total spin is free to change, which a real flight may be too quick for, and would then cost more. There are no vibrations, which would spread the threshold, and no spin–orbit coupling, which would lower it for a heavy open-shell atom. It isn't the ion energy at which sputtering begins, since an ion passes on only part of its energy, and that has to be turned outwards.", "check_against_measurements": "Three thresholds in r²SCAN were checked against electron-beam damage. A threshold's largest part is the energy to free an atom, which was checked by 24 elements' cohesive energies, without zero-point or spin–orbit terms. In r²SCAN those are a mean of 0.36 eV (6%) off, and the differences between elements 0.51 eV (25%), of which 94% have the right sign. The three thresholds meet the marks that were set beforehand, but those differences miss theirs, of 20%, so a comparison between elemental solids is rough. Al's own cohesive energy is 3.61 eV, 6.5% over the measured one (Kittel, 2005). Its bonds to other elements weren't checked.", "slab": "Al₆₀Cl₆, over 83 Å². The slab was cut from the bulk crystal, with 5 atomic layers. The lowest 2 are held at the bulk's places. The modified layer is the lowest, in r²SCAN+rVV10 in our DFT code, of those that learned potentials proposed after 9,206 trial structures. A plasma leaves a layer that is less ordered, and often thicker. Its lattice is r²SCAN+rVV10's, from our DFT code. Its free atoms were relaxed in r²SCAN in VASP, to a largest force of 0.04 eV/Å.", "threshold_in_r²SCAN": {"eV": 6.6, "between_eV": [6.49, 6.847], "found": "where the spare energy vanishes, by interpolation", "the_Al_leaves_just_above_it_as": "AlCl₄"}, "doubts": ["Some of these results are doubtful; see the notes after them."], "the_kicked_atoms": {"about": "In r²SCAN, before the kick. Bonds are judged by distance, up to 1.25 times the covalent radii's sum, but none is counted between a compound's cations, and only one for an H on a non-metal. Bader's charges scatter by about 0.1 e between like atoms.", "kicked_mass_Da": 97.9, "depth_of_the_Al_under_the_highest_atom_Å": 2.07, "bonds_to_the_rest_Å": {"Al–Cl": [2.18, 2.19]}, "bonds_within_the_group_Å": {"Al–Cl": [2.08, 2.14]}, "Bader_charges_e": {"the_kicked_Al": 2.38, "the_whole_group": 0.76, "mean_of_the_atoms_that_hold_it": {"Cl": -0.84}}}, "frozen_removal_energy": {"about": "The energy to take the kicked atoms far away with every atom frozen, theirs and the slab's, as single points on the r²SCAN structure. The slab and the free atoms are each neutral, and each the lowest that a few starting spins led to. The other methods start from r²SCAN's electronic states, and only rVV10 has long-range dispersion. Nothing relaxes, so it's more than a desorption energy.", "eV": {"r²SCAN": 4.18, "r²SCAN+rVV10": 4.44, "PBEsol": 4.2, "RPBE": 3.37}, "the_methods": "agree that it costs energy", "spread_eV": 1.07, "spread_%_of_r²SCAN's": 25.5, "moments_in_r²SCAN_μB": {"free AlCl₂": 1, "the slab that is left": 0.0}}, "trials_in_r²SCAN": [{"kick_eV": 3.71, "outcome": "AlCl₄ comes clear, but would fall back", "after_fs": 358, "steps_calculated": 97, "highest_rise_of_the_group's_centre_Å": 3.13, "kinetic_energy_along_the_normal_eV": 0.05, "binding_that_remains_eV": 1.51, "spare_eV": -1.44, "gained_by_changes_of_spin_state_eV": 0.01, "drift_of_the_total_energy_%_of_the_kick": -1.3}, {"kick_eV": 6.152, "outcome": "AlCl₄ comes clear, but would fall back", "after_fs": 165, "steps_calculated": 55, "highest_rise_of_the_group's_centre_Å": 2.79, "kinetic_energy_along_the_normal_eV": 1.34, "binding_that_remains_eV": 1.57, "spare_eV": -0.19, "drift_of_the_total_energy_%_of_the_kick": -1.0}, {"kick_eV": 6.49, "outcome": "AlCl₄ comes clear, but would fall back", "after_fs": 166, "steps_calculated": 57, "highest_rise_of_the_group's_centre_Å": 2.87, "kinetic_energy_along_the_normal_eV": 1.45, "binding_that_remains_eV": 1.52, "spare_eV": -0.04, "drift_of_the_total_energy_%_of_the_kick": -1.0}, {"kick_eV": 6.847, "outcome": "AlCl₄ leaves", "after_fs": 167, "steps_calculated": 59, "highest_rise_of_the_group's_centre_Å": 2.94, "kinetic_energy_along_the_normal_eV": 1.56, "binding_that_remains_eV": 1.49, "spare_eV": 0.09, "drift_of_the_total_energy_%_of_the_kick": -0.7}], "the_slowest_flight_that_left": {"about": "In r²SCAN, after the kick of 6.847 eV. The rise, the kinetic energy and the pull are along the normal, for the centre of mass of the kicked atoms with any ligands that hung on them, less any that have broken away. Their moment is that within the PAW spheres, which hold only part of it.", "columns": ["fs", "rise_Å", "kinetic_energy_eV", "the_cell's_potential_energy_eV", "pull_back_eV_per_Å", "moment_μB"], "rows": [[14.95, 0.54, 6.13, 0.62, 2.34, 0.0], [29.46, 1.02, 4.82, 1.54, 3.01, 0.0], [48.85, 1.56, 3.11, 2.45, 3.31, 0.0], [71.98, 2.04, 1.46, 2.93, 3.37, 0.0], [113.08, 2.53, 0.42, 2.12, 0.68, 0.0]], "hardest_pull_eV_per_Å": 3.46, "at_a_rise_of_Å": 1.84, "as_AlCl₄_comes_clear": {"angle_from_the_normal_deg": 2, "kinetic_energy_of_its_sideways_motion_eV": 0.0, "kinetic_energy_of_its_rotation_and_vibration_eV": 2.2, "kinetic_energy_of_the_slab_eV": 0.18, "largest_move_of_an_atom_of_the_slab_Å": 0.5}}, "tests_of_the_method": {"The frozen removal energy in r²SCAN on a shifted 4×4 mesh": {"eV": 4.17, "difference_eV": -0.01, "difference_%": -0.3}}, "structure": {"about": "In Å, with atoms counted from 0.", "cell": [[9.77, 0.0, 0.0], [-4.885, 8.461, 0.0], [0.0, 0.0, 29.0]], "symbols": ["Al", "Al", "Al", "Al", "Al", "Al", "Al", "Al", "Al", "Al", "Al", "Al", "Al", "Al", "Al", "Al", "Al", "Al", "Al", "Al", "Al", "Al", "Al", "Al", "Al", "Al", "Al", "Al", "Al", "Al", "Al", "Al", "Al", "Al", "Al", "Al", "Al", "Al", "Al", "Al", "Al", "Al", "Al", "Al", "Al", "Al", "Al", "Al", "Al", "Al", "Al", "Al", "Al", "Al", "Al", "Al", "Al", "Al", "Al", "Al", "Cl", "Cl", "Cl", "Cl", "Cl", "Cl"], "positions": [[-1.628, 2.82, 2.0], [-1.628, 5.64, 2.0], [-4.071, 7.051, 2.0], [0.814, 1.41, 2.0], [0.814, 4.23, 2.0], [3.256, 0.0, 2.0], [3.256, 2.82, 2.0], [3.256, 5.64, 2.0], [0.814, 7.051, 2.0], [5.699, 1.41, 2.0], [5.699, 4.23, 2.0], [8.141, 0.0, 2.0], [-0.814, 1.41, 4.303], [-0.814, 4.23, 4.303], [-3.256, 5.64, 4.303], [1.628, 0.0, 4.303], [1.628, 2.82, 4.303], [-0.814, 7.051, 4.303], [4.071, 1.41, 4.303], [4.071, 4.23, 4.303], [1.628, 5.64, 4.303], [6.513, 0.0, 4.303], [6.513, 2.82, 4.303], [4.071, 7.051, 4.303], [0.004, -0.001, 6.704], [-0.002, 2.8, 6.694], [-2.45, 4.189, 6.65], [-2.462, 7.05, 6.67], [2.431, 1.407, 6.715], [-0.005, 5.609, 6.685], [4.855, -0.015, 6.651], [4.855, 2.803, 6.684], [2.431, 4.203, 6.669], [2.437, 7.033, 6.663], [7.328, 1.393, 6.675], [4.871, 5.626, 6.662], [-4.075, 7.013, 9.024], [0.82, 1.413, 9.148], [-1.587, 2.813, 9.088], [-1.654, 5.632, 8.996], [3.235, 0.041, 9.102], [0.82, 4.188, 9.08], [0.813, 7.034, 8.978], [5.701, 1.398, 9.002], [3.229, 2.826, 9.173], [3.257, 5.602, 9.007], [8.139, -0.021, 8.999], [5.678, 4.232, 9.021], [-3.22, 5.637, 11.525], [1.59, -0.092, 11.381], [-0.863, 1.348, 11.389], [-4.925, 5.702, 15.051], [-0.773, 7.037, 11.294], [-0.772, 4.313, 11.356], [1.647, 5.706, 11.285], [6.504, 0.028, 11.333], [4.146, 1.438, 11.405], [4.111, 4.27, 11.51], [4.071, 7.05, 11.415], [6.494, 2.833, 11.298], [2.605, 1.062, 13.155], [-0.254, 2.892, 13.115], [-2.925, 5.606, 14.188], [-4.88, 5.484, 17.123], [3.924, 7.514, 14.368], [-6.024, 4.063, 14.11]], "held_atoms": [0, 1, 2, 3, 4, 5, 6, 7, 8, 9, 10, 11, 12, 13, 14, 15, 16, 17, 18, 19, 20, 21, 22, 23], "kicked_atoms": [51, 63, 64], "direction_of_the_kick": [0, 0, 1], "moves_of_over_0.2_Å_by_the_end_of_the_trial_at_6.847_eV": {"Al 47": [-0.04, 0.01, 0.25], "Al 51": [0.07, 0.02, 2.85], "Al 57": [-0.01, 0.05, 0.5], "Cl 62": [-0.11, 1.01, 2.86], "Cl 63": [0.87, -1.71, 1.39], "Cl 64": [0.01, -0.14, 4.58], "Cl 65": [-0.63, 0.82, 2.59]}}, "notes_on_the_results": {"doubts": ["At 6.49 eV much binding remained where the trajectory stopped, 1.52 eV (23% of the kick). That usually means that the fragment still shares charge with the slab, which r²SCAN exaggerates. Any further loss to the slab is neglected.", "At 6.847 eV much binding remained where the trajectory stopped, 1.49 eV (22% of the kick). That usually means that the fragment still shares charge with the slab, which r²SCAN exaggerates. Any further loss to the slab is neglected."]}, "run_times": ["r²SCAN relaxation in VASP (66 atoms): 1,093 s on 32 vCPUs (AMD EPYC).", "single point in VASP (r²SCAN), 8 runs (61 to 66 atoms): 193 to 606 s each on 32 vCPUs (AMD EPYC, Intel Xeon).", "single points of a free atom or molecule in VASP, in several spin states (r²SCAN), 5 runs (3 to 5 atoms): 41 to 256 s each on 16 vCPUs (AMD EPYC, Intel Xeon).", "a leg of a r²SCAN trajectory in VASP, 4 runs (66 atoms): 2,844 to 7,620 s each on 32 vCPUs (AMD EPYC, Intel Xeon).", "single points in VASP (r²SCAN, r²SCAN+rVV10, PBEsol, RPBE), 2 runs (63 to 66 atoms): 242 to 293 s each on 32 vCPUs (AMD EPYC, Intel Xeon).", "single points of a free atom or molecule in VASP, in several spin states (r²SCAN, r²SCAN+rVV10, PBEsol, RPBE) (3 atoms): 89 s on 16 vCPUs (Intel Xeon).", "r²SCAN single point in VASP, with Bader's charges by critic2 (66 atoms): 186 s on 32 vCPUs (Intel Xeon)."]}